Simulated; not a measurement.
{"material": "amorphous Sc₀.₉Hf₀.₁O₁.₅₅ on InP", "family": "amorphous insulators on silicon, germanium and other cubic channels", "design": {"channel": "InP", "host": "Sc", "guest": "Hf", "share": 0.1, "nitrogen": 0}, "what": "one periodic stack of amorphous Sc₀.₉Hf₀.₁O₁.₅₅ and InP(001), with two interfaces", "formula": "Hf6In48Sc52O102P40", "method": "A stack is periodic, with two abrupt interfaces on InP(001), and has no native oxide, interlayer, hydrogen or fixed charge. Both of the channel's faces end in In. The insulator has just enough extra anions to take the electrons of the faces' cut bonds. The insulator was melted and quenched between the faces by the learned potential PET-MAD, with every mass set to 25 u, under restraints that keep the channel whole, its back bonds free of anions, the anions apart and the film unpolarised. Then r²SCAN relaxed it for up to about eight steps at one k-point, with the channel's inner planes held, and lined up the two sides by the potentials at their atoms. The insulator's edges are medians over 6 cells of the glass alone, which PET-MAD quenched and r²SCAN relaxed. They are from PBE0 with 1/ε∞ of exact exchange, in one snapshot of PET-MAD's zero-point and 300 K vibrations. The channel's edges are HSE06's at r²SCAN's lattice, with the valence edge raised as spin–orbit coupling raises r²SCAN's. The code is our DFT code, but for the channel's lattice and spin–orbit shift and the glass's ε∞, which are VASP's.", "check_against_measurements": {"summary": "This method failed its check, against internal photoemission from one group on 12 channels and photoemission from seven groups on silicon. Between channels, a change in the insulator's conduction edge over the channel's valence edge was 0.68 eV off (root mean square), where 0.5 was allowed and predicting no change gives 0.70. A change of insulator was 0.69 eV off for electrons, against 0.64, and 0.87 for holes, against 0.92. Without silica, both were about twice as far off as predicting no change. Against internal photoemission, the conduction edges of insulators other than silica lay 0.5 eV too low on silicon, on average, and 0.5 eV too high on germanium. Barriers for holes were 0.7 eV too high on average, and Al₂O₃'s and HfO₂'s on silicon 0.9 to 2.3 eV too high. Nine of the alloy channels weren't compared, SiGe among them. The channel's gap, which the barrier for electrons subtracts, is unchecked, as are the density, the permittivity and the bonds.", "properties": {}}, "caveats": ["The potential feels no long-range field, and it sets where the ions near the interface end up, and so the interface's dipole. Melting eight pairs again in r²SCAN moved their mean barriers by up to 0.7 eV, and the standard errors leave that out.", "A stack has a gap if r²SCAN gives it over 0.3 eV at its one k-point. The others are averaged in, and the mean is unsound if they are the majority.", "By our own rule, a cell is partly crystallised if its cations' strongest Bragg peak is over half a perfect crystal's. Glassy ones have 0.15 to 0.4 of it, and some lie between.", "The hybrid's gaps of these glasses can miss those of real films by about 2 eV either way. Silica's is 9.9 eV against a measured 8.9 (Afanas'ev and Stesmans, 2000)."], "this_stack": {"electron_barrier_ev": 2.938, "hole_barrier_ev": 1.58, "r2scan_gap_at_one_k_point_ev": 1.544}, "mean_of_all_stacks": {"electron_barrier_ev": 2.581, "hole_barrier_ev": 1.937, "percent_with_a_gap": 100.0}, "partly_crystallised": false, "strongest_bragg_peak_of_the_cations": 0.174, "mean_atom_of_the_channel_faces": {"bonds_to_insulator_anions": 2.125, "bonds_to_insulator_cations": 0.312, "bonds_along_the_face": 0.0, "share_with_under_four_bonds": 0.125}, "largest_force_left_ev_angstrom": 0.052, "quench_ps": 13.8, "structure_from_learned_potential": {"lattice_angstrom": [[11.81, 0.0, 0.0], [0.0, 11.81, 0.0], [0.0, 0.0, 32.036]], "sites_fractional": [["In", 0.9745, 0.0112, 0.4616], ["In", 0.2483, 0.2282, 0.4602], ["In", 0.0209, 0.5008, 0.4674], ["In", 0.252, 0.7526, 0.4497], ["In", 0.4338, 0.9212, 0.4645], ["In", 0.7619, 0.2808, 0.4729], ["In", 0.4898, 0.45, 0.4608], ["In", 0.7892, 0.7578, 0.4669], ["P", 0.1302, 0.3711, 0.4168], ["P", 0.3799, 0.1035, 0.4178], ["P", 0.1129, 0.8844, 0.4137], ["P", 0.3875, 0.6095, 0.4162], ["P", 0.6322, 0.3609, 0.4133], ["P", 0.8528, 0.135, 0.4174], ["P", 0.6275, 0.8662, 0.4243], ["P", 0.887, 0.6185, 0.4174], ["In", 0.9965, 0.2489, 0.3721], ["In", 0.2469, 0.9991, 0.3687], ["In", 0.999, 0.7485, 0.3693], ["In", 0.2494, 0.4974, 0.37], ["In", 0.4961, 0.2392, 0.3701], ["In", 0.7392, 0.9965, 0.3723], ["In", 0.5075, 0.7477, 0.3717], ["In", 0.7528, 0.5015, 0.3706], ["P", 0.125, 0.125, 0.3226], ["P", 0.375, 0.375, 0.3226], ["P", 0.125, 0.625, 0.3226], ["P", 0.375, 0.875, 0.3226], ["P", 0.625, 0.125, 0.3226], ["P", 0.875, 0.375, 0.3226], ["P", 0.625, 0.625, 0.3226], ["P", 0.875, 0.875, 0.3226], ["In", 0.0, 0.0, 0.2765], ["In", 0.25, 0.25, 0.2765], ["In", 0.0, 0.5, 0.2765], ["In", 0.25, 0.75, 0.2765], ["In", 0.5, 0.0, 0.2765], ["In", 0.75, 0.25, 0.2765], ["In", 0.5, 0.5, 0.2765], ["In", 0.75, 0.75, 0.2765], ["P", 0.125, 0.375, 0.2304], ["P", 0.375, 0.125, 0.2304], ["P", 0.125, 0.875, 0.2304], ["P", 0.375, 0.625, 0.2304], ["P", 0.625, 0.375, 0.2304], ["P", 0.875, 0.125, 0.2304], ["P", 0.625, 0.875, 0.2304], ["P", 0.875, 0.625, 0.2304], ["In", 0.0, 0.25, 0.1843], ["In", 0.25, 0.0, 0.1843], ["In", 0.0, 0.75, 0.1843], ["In", 0.25, 0.5, 0.1843], ["In", 0.5, 0.25, 0.1843], ["In", 0.75, 0.0, 0.1843], ["In", 0.5, 0.75, 0.1843], ["In", 0.75, 0.5, 0.1843], ["P", 0.125, 0.125, 0.1382], ["P", 0.375, 0.375, 0.1382], ["P", 0.125, 0.625, 0.1382], ["P", 0.375, 0.875, 0.1382], ["P", 0.625, 0.125, 0.1382], ["P", 0.875, 0.375, 0.1382], ["P", 0.625, 0.625, 0.1382], ["P", 0.875, 0.875, 0.1382], ["In", 0.0008, 0.0033, 0.0916], ["In", 0.2548, 0.2496, 0.0896], ["In", 0.9972, 0.5087, 0.0903], ["In", 0.2474, 0.7519, 0.0911], ["In", 0.5018, 0.0005, 0.093], ["In", 0.7435, 0.2561, 0.0921], ["In", 0.4954, 0.5009, 0.0885], ["In", 0.7504, 0.7534, 0.0923], ["P", 0.1319, 0.3884, 0.0437], ["P", 0.3884, 0.1246, 0.0448], ["P", 0.125, 0.8786, 0.0443], ["P", 0.3707, 0.6319, 0.0386], ["P", 0.6193, 0.3715, 0.0392], ["P", 0.8748, 0.1382, 0.0466], ["P", 0.6334, 0.8848, 0.0464], ["P", 0.878, 0.6457, 0.0422], ["In", 0.98, 0.2863, 0.0033], ["In", 0.2802, 0.9791, 0.9998], ["In", 0.9684, 0.8036, 0.9905], ["In", 0.2193, 0.5297, 0.9906], ["In", 0.5213, 0.2166, 0.9893], ["In", 0.7498, 0.0192, 0.9987], ["In", 0.5061, 0.7654, 0.9995], ["In", 0.756, 0.5022, 0.0023], ["O", 0.5121, 0.0183, 0.6719], ["O", 0.4778, 0.8595, 0.7234], ["O", 0.2939, 0.7125, 0.5786], ["Sc", 0.0806, 0.1449, 0.5364], ["O", 0.8909, 0.3891, 0.4902], ["O", 0.8299, 0.2844, 0.8831], ["O", 0.7152, 0.753, 0.6728], ["Sc", 0.3627, 0.316, 0.5493], ["O", 0.1599, 0.5608, 0.6242], ["Sc", 0.0644, 0.0462, 0.9383], ["O", 0.6883, 0.5518, 0.7523], ["O", 0.7294, 0.6682, 0.5153], ["O", 0.1025, 0.879, 0.9507], ["Sc", 0.6918, 0.1995, 0.7808], ["Sc", 0.7649, 0.672, 0.7985], ["Sc", 0.533, 0.9128, 0.9216], ["O", 0.9269, 0.7298, 0.9275], ["O", 0.7514, 0.5635, 0.9412], ["Sc", 0.6261, 0.6235, 0.6969], ["O", 0.5099, 0.6492, 0.5616], ["O", 0.9593, 0.9067, 0.6998], ["Sc", 0.2966, 0.1729, 0.907], ["O", 0.9595, 0.0235, 0.7847], ["Sc", 0.3745, 0.9047, 0.6749], ["Sc", 0.1552, 0.7389, 0.623], ["Sc", 0.7441, 0.1703, 0.6804], ["O", 0.2855, 0.4798, 0.936], ["Sc", 0.5328, 0.4746, 0.7697], ["Sc", 0.0715, 0.5596, 0.7827], ["O", 0.0917, 0.1344, 0.6499], ["O", 0.1453, 0.992, 0.5536], ["O", 0.4152, 0.2749, 0.9444], ["O", 0.8726, 0.9357, 0.9635], ["O", 0.1015, 0.597, 0.9416], ["Sc", 0.52, 0.3957, 0.6479], ["O", 0.4358, 0.2474, 0.6607], ["O", 0.4965, 0.8152, 0.872], ["Sc", 0.5136, 0.1281, 0.6215], ["Sc", 0.624, 0.3059, 0.564], ["Sc", 0.6376, 0.904, 0.6493], ["O", 0.6495, 0.1185, 0.9579], ["O", 0.8678, 0.1353, 0.6344], ["Sc", 0.7958, 0.4579, 0.6412], ["Sc", 0.8433, 0.9654, 0.7454], ["O", 0.4895, 0.4181, 0.5827], ["O", 0.1432, 0.4122, 0.7977], ["Sc", 0.5654, 0.0052, 0.7332], ["O", 0.7558, 0.4464, 0.5774], ["Sc", 0.9058, 0.3891, 0.5525], ["Sc", 0.7456, 0.1343, 0.8914], ["O", 0.6102, 0.4227, 0.5094], ["Sc", 0.383, 0.5569, 0.5904], ["O", 0.7356, 0.5528, 0.8509], ["Sc", 0.2535, 0.0826, 0.7612], ["O", 0.1679, 0.5262, 0.722], ["Sc", 0.3088, 0.0437, 0.5581], ["O", 0.961, 0.4369, 0.6216], ["O", 0.3908, 0.5156, 0.6503], ["O", 0.8384, 0.7775, 0.7552], ["Sc", 0.4674, 0.7448, 0.77], ["O", 0.4844, 0.5969, 0.8089], ["O", 0.341, 0.0576, 0.6192], ["Sc", 0.1029, 0.7594, 0.9087], ["Sc", 0.1578, 0.6204, 0.5417], ["O", 0.4014, 0.0465, 0.8885], ["Sc", 0.9255, 0.551, 0.9326], ["O", 0.6598, 0.0218, 0.604], ["Sc", 0.8403, 0.441, 0.7391], ["O", 0.1073, 0.7337, 0.7635], ["Sc", 0.8545, 0.8741, 0.8965], ["Hf", 0.4507, 0.2571, 0.727], ["Sc", 0.8105, 0.0754, 0.5786], ["O", 0.5078, 0.5684, 0.8996], ["O", 0.2822, 0.2156, 0.7123], ["O", 0.3696, 0.3468, 0.486], ["O", 0.7595, 0.7829, 0.8549], ["O", 0.9198, 0.8591, 0.4918], ["O", 0.017, 0.2702, 0.5764], ["O", 0.2741, 0.7474, 0.6787], ["O", 0.0385, 0.701, 0.6737], ["O", 0.6073, 0.7718, 0.946], ["O", 0.9943, 0.3723, 0.7374], ["Sc", 0.8361, 0.4261, 0.8412], ["O", 0.7204, 0.9865, 0.696], ["Sc", 0.983, 0.2641, 0.644], ["O", 0.1337, 0.8945, 0.6445], ["O", 0.8214, 0.3309, 0.6808], ["O", 0.5425, 0.2977, 0.7877], ["O", 0.1255, 0.1099, 0.8869], ["O", 0.4665, 0.6208, 0.7264], ["O", 0.128, 0.3515, 0.6681], ["Sc", 0.1631, 0.5003, 0.8877], ["O", 0.8022, 0.3285, 0.7888], ["O", 0.0281, 0.8534, 0.8603], ["O", 0.2205, 0.0964, 0.958], ["Sc", 0.6485, 0.5594, 0.5454], ["O", 0.759, 0.2258, 0.5373], ["O", 0.6964, 0.0039, 0.7814], ["O", 0.9007, 0.0395, 0.8854], ["O", 0.4139, 0.2918, 0.8646], ["O", 0.9328, 0.058, 0.5308], ["O", 0.1783, 0.3258, 0.8809], ["O", 0.9029, 0.933, 0.5983], ["O", 0.147, 0.6378, 0.4813], ["Sc", 0.9975, 0.9931, 0.6464], ["O", 0.9933, 0.2069, 0.8312], ["Sc", 0.3168, 0.5934, 0.696], ["O", 0.2546, 0.7802, 0.8797], ["O", 0.2563, 0.2903, 0.599], ["Sc", 0.4003, 0.6532, 0.8571], ["Sc", 0.8757, 0.7408, 0.6966], ["Sc", 0.1396, 0.4107, 0.5931], ["Hf", 0.1585, 0.7881, 0.8185], ["Sc", 0.4404, 0.798, 0.5715], ["O", 0.2597, 0.1814, 0.5265], ["O", 0.4835, 0.8309, 0.6287], ["Sc", 0.4199, 0.4209, 0.9067], ["O", 0.1142, 0.6279, 0.8421], ["O", 0.3308, 0.7668, 0.8071], ["O", 0.8691, 0.5587, 0.6903], ["O", 0.4845, 0.9713, 0.8153], ["O", 0.4157, 0.8985, 0.9705], ["Sc", 0.3548, 0.9159, 0.8503], ["O", 0.3165, 0.4971, 0.8569], ["O", 0.9028, 0.5415, 0.7908], ["Sc", 0.6575, 0.6461, 0.8995], ["O", 0.119, 0.1907, 0.7567], ["O", 0.997, 0.2039, 0.9472], ["O", 0.6396, 0.262, 0.6264], ["O", 0.2686, 0.4794, 0.5547], ["Hf", 0.1687, 0.3439, 0.732], ["O", 0.6826, 0.9616, 0.8918], ["O", 0.433, 0.1067, 0.7588], ["O", 0.8319, 0.1483, 0.7354], ["O", 0.4166, 0.9316, 0.5315], ["O", 0.6419, 0.5227, 0.6498], ["Hf", 0.2845, 0.344, 0.8232], ["O", 0.6229, 0.7764, 0.7911], ["O", 0.9835, 0.4478, 0.8851], ["Sc", 0.4691, 0.1541, 0.8271], ["O", 0.6444, 0.1468, 0.8421], ["Hf", 0.01, 0.2658, 0.8873], ["O", 0.6136, 0.181, 0.7228], ["Sc", 0.9594, 0.2074, 0.7707], ["Sc", 0.0475, 0.5278, 0.6711], ["Sc", 0.2551, 0.1925, 0.6492], ["O", 0.1992, 0.9586, 0.815], ["Sc", 0.0355, 0.0288, 0.8385], ["O", 0.0441, 0.4886, 0.5392], ["Hf", 0.6381, 0.9087, 0.83], ["O", 0.2946, 0.1757, 0.8166], ["O", 0.3408, 0.3754, 0.7623], ["Sc", 0.1294, 0.8351, 0.707], ["O", 0.0662, 0.7429, 0.5685], ["O", 0.4857, 0.1957, 0.5626], ["Sc", 0.9978, 0.8908, 0.5494], ["O", 0.0898, 0.145, 0.4744], ["O", 0.9094, 0.4329, 0.9787], ["O", 0.2471, 0.9566, 0.7184], ["O", 0.5309, 0.405, 0.7118]]}, "structure_after_r2scan": {"lattice_angstrom": [[11.81, 0.0, 0.0], [0.0, 11.81, 0.0], [0.0, 0.0, 32.036]], "sites_fractional": [["In", 0.9607, 0.0106, 0.4635], ["In", 0.2402, 0.2266, 0.458], ["In", 0.0059, 0.4897, 0.4691], ["In", 0.2159, 0.722, 0.4454], ["In", 0.4738, 0.9642, 0.4662], ["In", 0.7454, 0.277, 0.4721], ["In", 0.4821, 0.4464, 0.4623], ["In", 0.7903, 0.7485, 0.4692], ["P", 0.1241, 0.3714, 0.4166], ["P", 0.3786, 0.1058, 0.4165], ["P", 0.1109, 0.8835, 0.4157], ["P", 0.3838, 0.6142, 0.4191], ["P", 0.6245, 0.365, 0.4127], ["P", 0.8458, 0.134, 0.417], ["P", 0.6305, 0.863, 0.4247], ["P", 0.8835, 0.6157, 0.4173], ["In", 0.9934, 0.2461, 0.3725], ["In", 0.2447, 0.9933, 0.3685], ["In", 0.9958, 0.7464, 0.3692], ["In", 0.247, 0.4952, 0.37], ["In", 0.4973, 0.2412, 0.3689], ["In", 0.7404, 0.9962, 0.3712], ["In", 0.5022, 0.748, 0.3714], ["In", 0.7512, 0.5002, 0.3702], ["P", 0.125, 0.125, 0.3226], ["P", 0.375, 0.375, 0.3226], ["P", 0.125, 0.625, 0.3226], ["P", 0.375, 0.875, 0.3226], ["P", 0.625, 0.125, 0.3226], ["P", 0.875, 0.375, 0.3226], ["P", 0.625, 0.625, 0.3226], ["P", 0.875, 0.875, 0.3226], ["In", 0.0, 0.0, 0.2765], ["In", 0.25, 0.25, 0.2765], ["In", 0.0, 0.5, 0.2765], ["In", 0.25, 0.75, 0.2765], ["In", 0.5, 0.0, 0.2765], ["In", 0.75, 0.25, 0.2765], ["In", 0.5, 0.5, 0.2765], ["In", 0.75, 0.75, 0.2765], ["P", 0.125, 0.375, 0.2304], ["P", 0.375, 0.125, 0.2304], ["P", 0.125, 0.875, 0.2304], ["P", 0.375, 0.625, 0.2304], ["P", 0.625, 0.375, 0.2304], ["P", 0.875, 0.125, 0.2304], ["P", 0.625, 0.875, 0.2304], ["P", 0.875, 0.625, 0.2304], ["In", 0.0, 0.25, 0.1843], ["In", 0.25, 0.0, 0.1843], ["In", 0.0, 0.75, 0.1843], ["In", 0.25, 0.5, 0.1843], ["In", 0.5, 0.25, 0.1843], ["In", 0.75, 0.0, 0.1843], ["In", 0.5, 0.75, 0.1843], ["In", 0.75, 0.5, 0.1843], ["P", 0.125, 0.125, 0.1382], ["P", 0.375, 0.375, 0.1382], ["P", 0.125, 0.625, 0.1382], ["P", 0.375, 0.875, 0.1382], ["P", 0.625, 0.125, 0.1382], ["P", 0.875, 0.375, 0.1382], ["P", 0.625, 0.625, 0.1382], ["P", 0.875, 0.875, 0.1382], ["In", 0.0011, 0.0017, 0.0918], ["In", 0.2548, 0.2492, 0.0894], ["In", 0.9969, 0.5079, 0.0901], ["In", 0.2478, 0.7507, 0.091], ["In", 0.5015, 0.0004, 0.0924], ["In", 0.7425, 0.2559, 0.0918], ["In", 0.4947, 0.4998, 0.0883], ["In", 0.7497, 0.7536, 0.0922], ["P", 0.1293, 0.3858, 0.0435], ["P", 0.3843, 0.1219, 0.0441], ["P", 0.12, 0.8728, 0.0448], ["P", 0.367, 0.6276, 0.0384], ["P", 0.6144, 0.3673, 0.0387], ["P", 0.8731, 0.1352, 0.0471], ["P", 0.6326, 0.884, 0.0456], ["P", 0.8744, 0.6421, 0.0422], ["In", 0.9764, 0.2833, 0.0035], ["In", 0.273, 0.9739, 0.0008], ["In", 0.9622, 0.7973, 0.9905], ["In", 0.2132, 0.5262, 0.9901], ["In", 0.5154, 0.2123, 0.988], ["In", 0.7481, 0.0197, 0.9978], ["In", 0.5034, 0.7617, 0.0004], ["In", 0.7516, 0.4984, 0.0026], ["O", 0.5015, 0.0076, 0.6715], ["O", 0.4678, 0.8476, 0.7217], ["O", 0.2814, 0.6996, 0.5788], ["Sc", 0.0798, 0.1399, 0.5333], ["O", 0.8763, 0.3797, 0.4885], ["O", 0.8212, 0.2772, 0.8823], ["O", 0.7033, 0.7428, 0.6716], ["Sc", 0.3476, 0.3056, 0.5488], ["O", 0.128, 0.5537, 0.6189], ["Sc", 0.048, 0.0371, 0.9401], ["O", 0.6761, 0.5389, 0.7516], ["O", 0.7208, 0.6617, 0.5163], ["O", 0.095, 0.8709, 0.9509], ["Sc", 0.685, 0.1885, 0.7796], ["Sc", 0.7503, 0.6616, 0.798], ["Sc", 0.5189, 0.9054, 0.9215], ["O", 0.9161, 0.7248, 0.9275], ["O", 0.7424, 0.5563, 0.9412], ["Sc", 0.6147, 0.6131, 0.696], ["O", 0.4953, 0.6378, 0.5585], ["O", 0.9471, 0.8954, 0.7004], ["Sc", 0.2835, 0.1579, 0.9097], ["O", 0.9467, 0.0159, 0.7856], ["Sc", 0.3627, 0.8959, 0.6731], ["Sc", 0.1419, 0.7328, 0.6236], ["Sc", 0.7282, 0.1544, 0.6791], ["O", 0.2762, 0.4721, 0.9356], ["Sc", 0.5167, 0.4634, 0.7687], ["Sc", 0.0641, 0.556, 0.7826], ["O", 0.077, 0.1295, 0.66], ["O", 0.1436, 0.987, 0.553], ["O", 0.4063, 0.2646, 0.9427], ["O", 0.872, 0.9345, 0.9635], ["O", 0.0922, 0.592, 0.9415], ["Sc", 0.5037, 0.3866, 0.647], ["O", 0.4217, 0.2364, 0.6597], ["O", 0.4857, 0.8068, 0.871], ["Sc", 0.5015, 0.1183, 0.6216], ["Sc", 0.6106, 0.2961, 0.5636], ["Sc", 0.6264, 0.8935, 0.6486], ["O", 0.6482, 0.1192, 0.9569], ["O", 0.8612, 0.138, 0.636], ["Sc", 0.7783, 0.4406, 0.6412], ["Sc", 0.8313, 0.9546, 0.7455], ["O", 0.4748, 0.4054, 0.5812], ["O", 0.1279, 0.4017, 0.7943], ["Sc", 0.5544, 0.9933, 0.7329], ["O", 0.7426, 0.4345, 0.5776], ["Sc", 0.891, 0.3716, 0.5514], ["Sc", 0.7347, 0.1276, 0.8914], ["O", 0.6033, 0.4144, 0.5096], ["Sc", 0.3689, 0.5449, 0.5879], ["O", 0.7303, 0.5437, 0.8499], ["Sc", 0.2447, 0.0722, 0.762], ["O", 0.1548, 0.5164, 0.721], ["Sc", 0.3058, 0.0405, 0.5571], ["O", 0.946, 0.4044, 0.6266], ["O", 0.3723, 0.5066, 0.648], ["O", 0.8252, 0.7647, 0.7548], ["Sc", 0.4547, 0.7344, 0.769], ["O", 0.4715, 0.5879, 0.8075], ["O", 0.3315, 0.0411, 0.6195], ["Sc", 0.0933, 0.7526, 0.9089], ["Sc", 0.1338, 0.6023, 0.5474], ["O", 0.3854, 0.0275, 0.8949], ["Sc", 0.9157, 0.5448, 0.9321], ["O", 0.6563, 0.0212, 0.6068], ["Sc", 0.8254, 0.4302, 0.738], ["O", 0.0989, 0.7274, 0.7636], ["Sc", 0.8442, 0.8659, 0.8959], ["Hf", 0.4403, 0.2457, 0.7259], ["Sc", 0.8072, 0.0754, 0.5802], ["O", 0.4981, 0.5597, 0.8979], ["O", 0.2722, 0.2047, 0.7128], ["O", 0.3607, 0.3438, 0.4857], ["O", 0.7468, 0.7733, 0.8552], ["O", 0.9176, 0.8532, 0.492], ["O", 0.0154, 0.2658, 0.5671], ["O", 0.262, 0.738, 0.6775], ["O", 0.0274, 0.6923, 0.6743], ["O", 0.5964, 0.7633, 0.9449], ["O", 0.982, 0.3423, 0.7259], ["Sc", 0.8306, 0.416, 0.84], ["O", 0.708, 0.9735, 0.6963], ["Sc", 0.9662, 0.2615, 0.6651], ["O", 0.1193, 0.8886, 0.6448], ["O", 0.7894, 0.323, 0.6855], ["O", 0.5373, 0.2876, 0.7852], ["O", 0.1136, 0.1006, 0.8887], ["O", 0.4547, 0.6096, 0.7252], ["O", 0.1328, 0.3451, 0.6654], ["Sc", 0.1529, 0.4929, 0.8883], ["O", 0.8006, 0.3139, 0.7873], ["O", 0.0177, 0.8467, 0.8606], ["O", 0.2044, 0.091, 0.9607], ["Sc", 0.6401, 0.5509, 0.5463], ["O", 0.7479, 0.2183, 0.5367], ["O", 0.6845, 0.9942, 0.7815], ["O", 0.8894, 0.0324, 0.8858], ["O", 0.4074, 0.2895, 0.8614], ["O", 0.9288, 0.0542, 0.5298], ["O", 0.1667, 0.3179, 0.881], ["O", 0.8963, 0.9352, 0.5983], ["O", 0.1314, 0.6194, 0.4846], ["Sc", 0.9856, 0.9903, 0.6488], ["O", 0.9862, 0.1983, 0.8318], ["Sc", 0.3056, 0.584, 0.6953], ["O", 0.2442, 0.772, 0.879], ["O", 0.2393, 0.2569, 0.5956], ["Sc", 0.3897, 0.645, 0.8563], ["Sc", 0.8638, 0.7308, 0.696], ["Sc", 0.1225, 0.3822, 0.5969], ["Hf", 0.1494, 0.7811, 0.8189], ["Sc", 0.4253, 0.7851, 0.5687], ["O", 0.2578, 0.1696, 0.5212], ["O", 0.473, 0.8256, 0.6247], ["Sc", 0.4099, 0.4124, 0.9052], ["O", 0.1036, 0.62, 0.8417], ["O", 0.3209, 0.7615, 0.8066], ["O", 0.8562, 0.5473, 0.6887], ["O", 0.4744, 0.9715, 0.8182], ["O", 0.41, 0.8932, 0.9725], ["Sc", 0.3432, 0.911, 0.8509], ["O", 0.3025, 0.4882, 0.856], ["O", 0.8966, 0.5267, 0.7879], ["Sc", 0.648, 0.6379, 0.8992], ["O", 0.1133, 0.1836, 0.7595], ["O", 0.9828, 0.1967, 0.948], ["O", 0.6251, 0.2561, 0.6256], ["O", 0.2492, 0.459, 0.5572], ["Hf", 0.1621, 0.3336, 0.7316], ["O", 0.6698, 0.9553, 0.8916], ["O", 0.4227, 0.0965, 0.7587], ["O", 0.8276, 0.1344, 0.7319], ["O", 0.4077, 0.9209, 0.5243], ["O", 0.6263, 0.5135, 0.6484], ["Hf", 0.2666, 0.3318, 0.8242], ["O", 0.6095, 0.7676, 0.7909], ["O", 0.9737, 0.4402, 0.8849], ["Sc", 0.4637, 0.1552, 0.8245], ["O", 0.6375, 0.1452, 0.8412], ["Hf", 0.9984, 0.257, 0.8881], ["O", 0.6022, 0.1681, 0.722], ["Sc", 0.9508, 0.193, 0.7711], ["Sc", 0.0342, 0.5202, 0.67], ["Sc", 0.2415, 0.1759, 0.65], ["O", 0.1881, 0.9517, 0.8152], ["Sc", 0.0262, 0.0212, 0.8396], ["O", 0.0157, 0.4844, 0.5397], ["Hf", 0.624, 0.8983, 0.8307], ["O", 0.2864, 0.1636, 0.8184], ["O", 0.3317, 0.3632, 0.7635], ["Sc", 0.1182, 0.8272, 0.7074], ["O", 0.0554, 0.7406, 0.569], ["O", 0.4716, 0.1793, 0.5617], ["Sc", 0.9944, 0.8899, 0.5503], ["O", 0.084, 0.1392, 0.4706], ["O", 0.9043, 0.4288, 0.9787], ["O", 0.238, 0.9476, 0.7179], ["O", 0.5135, 0.3962, 0.7103]]}, "definitions": "The barrier for holes is the channel's valence edge less the insulator's, and that for electrons is the insulator's conduction edge less the channel's. By our own rule, the glass's valence edge passes over one filled level for every 20 anions, which in oxides usually puts it 0.2 to 0.7 eV under the highest, and with nitrogen can put it further. Its conduction edge passes over up to as many empty levels that are spread over fewer than ten atoms.", "run_times": ["r²SCAN and HSE06 on the channel's crystal in our DFT code (8 atoms): 28 s on 16 vCPUs (AMD EPYC).", "melt, quench and vibrations of the glass with PET-MAD, 6 runs (102 atoms): 848 to 882 s each on 4 vCPUs (Intel Xeon).", "r²SCAN relaxation of the glass in our DFT code, 6 runs (102 atoms): 96 to 300 s each on 16 vCPUs (AMD EPYC, Intel Xeon).", "levels of the glass in our DFT code, once with HSE06 and twice with dielectric-dependent PBE0, 6 runs (102 atoms): 408 to 604 s each on 16 vCPUs (AMD EPYC, Intel Xeon).", "melt and quench of the insulator on the channel with PET-MAD, 10 runs (248 atoms): 587 to 1,002 s each on 16 vCPUs (AMD EPYC, Intel Xeon).", "r²SCAN relaxation of the stack in our DFT code, 10 runs (248 atoms): 270 to 643 s each on 16 vCPUs (AMD EPYC, Intel Xeon)."]}